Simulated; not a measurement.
{"formula": "CsCu3Sc2S5", "space_group": "Cmcm", "property": "relaxed structure and formation energy", "method": {"name": "r²SCAN", "program": "dft", "known_error": "On compounds other than oxides and halides in our tests, it missed measured formation enthalpies by 0.06 eV per atom and volumes by 1.6% on average. Its competing phases and elements may have used any of our builds. Put on one zero, their energies agreed within 0.13 meV per atom in nine of ten, but about one magnetic run in fifty ended in another state."}, "notes": ["A learned potential took the relaxation's first steps, and DFT finished it. No distortion of lower symmetry was looked for, except any that an order of spins or orbitals brings, so the crystal may be unstable against one.", "The hull is built from a list of measured and predicted phases of these elements, in the same method. Most of those were relaxed by a learned potential and then loosely by DFT, which in a few left the potential's cell as it was.", "In our tests the cohesive energies of 22 transition metals missed by 0.4 eV per atom on average, and a compound carries its elements' errors in proportion.", "A label such as Cu1 counts that element's sites, in the structure's order.", "The formation energy is relative to bcc Cs, fcc Cu, hcp Sc (ferromagnetic in r²SCAN, unlike the real metal; the moments lower that metal by about 40 meV per Sc atom) and orthorhombic S₈.", "Our list of phases has no other structure of this formula, so none was compared.", "r²SCAN puts Cu's and Ag's filled d levels too high, so such a compound's gap is typically 0.6 to 1.1 eV too narrow, and can close."], "structure": {"cell": {"a": 3.819, "b": 13.862, "c": 16.023}, "sites": [["Cs", "4c", 0, 0.0646, 0.25], ["Cu", "4c", 0, 0.3502, 0.25], ["Cu", "8f", 0, 0.418, 0.5392], ["Sc", "8f", 0, 0.1933, 0.5933], ["S", "4c", 0, 0.766, 0.25], ["S", "8f", 0, 0.1747, 0.0661], ["S", "8f", 0, 0.4322, 0.11]], "relaxed_in": "r²SCAN", "before_relaxation": {"source": "a guess, made by putting other elements into another crystal's structure, and relaxing or resizing it with learned potentials", "space_group": "Cmcm", "cell": {"a": 3.83, "b": 13.845, "c": 16.065}, "sites": [["Cs", "4c", 0, 0.0639, 0.25], ["Cu", "4c", 0, 0.3504, 0.25], ["Cu", "8f", 0, 0.4172, 0.5389], ["Sc", "8f", 0, 0.1924, 0.5927], ["S", "4c", 0, 0.7676, 0.25], ["S", "8f", 0, 0.1749, 0.0668], ["S", "8f", 0, 0.4324, 0.1096]]}}, "values": {"formation_energy_eV_per_atom": -1.354, "energy_above_hull_meV_per_atom": 3, "cohesive_energy_eV_per_atom": 4.55, "band_gap_eV": 1.31, "gap_is_direct": true, "least_direct_gap_eV": 1.31, "density_g_per_cm3": 4.49, "volume_Å3_per_atom": 19.28, "magnetic_order": "none", "dimensions_of_bonding": 3, "is_polar": false, "nearest_neighbours_Å": {"Cu–S": 2.24, "Sc–S": 2.57, "Cs–S": 3.32}, "neighbours": {"Cs": "8 S (2 at 3.32, 2 at 3.38 and 4 at 3.47 Å) [1 more S at 4.14 Å]", "Cu1": "4 S (2 at 2.24 and 2 at 2.51 Å, the nearest two 117° apart) and 4 Sc at 3.21 Å [CuS₄ tetrahedron, uneven bonds, angles 104 to 126°]", "Cu2": "4 S (2 at 2.34, 1 at 2.37 and 1 at 2.40 Å), 1 Cu at 2.60 Å and 3 Sc (1 at 3.23 and 2 at 3.25 Å) [CuS₄ tetrahedron, angles 103 to 114°]", "Sc": "6 S (2 at 2.57, 2 at 2.60 and 2 at 2.68 Å) and 5 Cu (2 at 3.21, 1 at 3.23 and 2 at 3.25 Å) [ScS₆ octahedron, angles 85 to 95°]", "S1": "2 Cu at 2.24 Å (117° apart), 2 Sc at 2.57 Å and 2 Cs at 3.38 Å", "S2": "2 Cu at 2.34 Å, 3 Sc (1 at 2.57 and 2 at 2.68 Å) and 1 Cs at 3.32 Å", "S3": "3 Cu (1 at 2.37, 1 at 2.40 and 1 at 2.51 Å), 2 Sc at 2.60 Å and 2 Cs at 3.47 Å"}, "shortest_distances_of_other_pairs_Å": {"Cs–Cu": 3.53, "Cs–Cs": 3.82, "Sc–Sc": 3.82}, "lowest_mixture_of_other_formulas": [{"formula": "CsCu3S2", "space_group": "P-3m1", "share_of_atoms": 0.364, "formation_energy_eV_per_atom": -0.623, "structure_is_from": "the Materials Project"}, {"formula": "CuScS2", "space_group": "P3m1", "share_of_atoms": 0.364, "formation_energy_eV_per_atom": -1.493, "structure_is_from": "the Materials Project"}, {"formula": "CsSc3S5", "space_group": "Pnma", "share_of_atoms": 0.273, "formation_energy_eV_per_atom": -2.153, "structure_is_from": "OQMD"}], "energy_above_that_mixture_meV_per_atom": 3}, "notes_on_the_results": {"notes": ["Through its 4 S, Cu1 shares edges with 4 Sc, and corners with 6 Cu (Cu–S–Cu 117 to 148°). Through its 4 S, Cu2 shares edges with 1 Cu and 3 Sc, and corners with 4 Cu (Cu–S–Cu 109 to 148°) and 4 Sc. Through its 6 S, Sc shares edges with 5 Cu and 4 Sc, and corners with 4 Cu and 1 Sc (Sc–S–Sc 155°). That count leaves out Cs.", "The relaxed crystal is itself among the listed phases, one built by analogy with a form of CsEr₂Cu₃S₅.", "No moments survive from a start with parallel spins.", "The band gap is direct, at Γ."]}, "run_times": {"relaxation_and_ground_state": ["The learned potential PET-MAD, first guess at the structure, which DFT may not use (22 atoms): 13 s on 4 vCPUs (AMD EPYC).", "r²SCAN single point (22 atoms, 24 k-points, spin-polarised): 47 s on 4 vCPUs (Intel Xeon).", "r²SCAN single point (22 atoms, 120 k-points): 9 s on 16 vCPUs (Intel Xeon).", "r²SCAN relaxation (22 atoms, 24 k-points, 5 steps): 7 s on 16 vCPUs (AMD EPYC).", "r²SCAN single point with band energies (22 atoms, 24 k-points, bands at 82 k-points): 27 s on 16 vCPUs (Intel Xeon).", "r²SCAN single point with band energies (22 atoms, 24 k-points, bands at 5 k-points): 28 s on 4 vCPUs (Intel Xeon).", "Together these used 17 vCPU-minutes."]}}